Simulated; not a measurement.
{"formula": "TiNb14Al", "space_group": "P4/mmm", "property": "orbital make-up of the electronic states", "method": {"name": "r²SCAN, with Löwdin's projections of the states", "program": "our DFT code", "known_error": "In our tests on 61 crystals, our DFT code and VASP agreed within 0.05 eV on a centre and 1 point on a share nine times in ten, but another choice of orbitals often changes a share by 10 to 60% of itself, and typically moves a centre by 0.1 eV, or by 0.3 for an early metal's d and 0.7 for a metal's p."}, "notes": ["Our DFT code projects the states on free atoms' orbitals, made orthogonal by Löwdin's method, and our own script averages over energy, so counts and shares are approximate.", "A shell's centre is the mean energy of the middle 80% of its filled states, over all its element's atoms, and its marks are the means around their 10% and 90% points. Its count includes its share of the bonds, so a formally empty shell has one too.", "Energies are from the Fermi level, and states are counted down to −17 eV. A shell may have gaps between its marks, so its centre is a mean and needn't be a level. Weight in a distant band can pull a mark far out, and the centre too.", "Densities of states are of both spins, and are converged to about 5%, except beside narrow peaks and in dips. Those at the Fermi level are averaged over about 0.1 eV, so beside a steep edge they take in its tail.", "The rest of the states lies in shells that aren't named, such as most elements' outer s, or in no orbital, as between the atoms. Most metals' empty p shells aren't projected on, so their neighbours' counts and shares take in part of that weight."], "values": {"filled_shells": {"Ti 3d": {"electrons_per_atom": 2.7, "centre_eV": -1.2, "lower_mark_eV": -2.9, "upper_mark_eV": -0.2}, "Nb 4d": {"electrons_per_atom": 4.3, "centre_eV": -1.72, "lower_mark_eV": -3.4, "upper_mark_eV": -0.3}, "Al 3p": {"electrons_per_atom": 2.3, "centre_eV": -2.56, "lower_mark_eV": -4.2, "upper_mark_eV": -0.6}}, "states_at_the_fermi_level_per_eV_per_atom": 1.29, "mean_states_per_eV_per_atom_in_ranges_from_the_fermi_level": {"−1.5 to 0 eV": 1.37, "−0.3 to 0 eV": 1.41, "0 to 0.3 eV": 1.07, "0 to 1.5 eV": 0.73}, "shares_at_the_fermi_level_percent": {"Nb 4d": 77, "Ti 3d": 8, "Al 3p": 2, "the rest": 13}, "states_at_the_fermi_level_per_eV_per_atom_of_its_element": {"Ti 3d": 1.6, "Nb 4d": 1.14, "Al 3p": 0.36}}, "structure": {"cell": {"a": 6.6, "c": 6.558}, "sites": [["Ti", "1a", 0, 0, 0], ["Nb", "1b", 0, 0, 0.5], ["Nb", "1d", 0.5, 0.5, 0.5], ["Nb", "2e", 0, 0.5, 0.5], ["Nb", "2f", 0, 0.5, 0], ["Nb", "8r", 0.2483, 0.2483, 0.2543], ["Al", "1c", 0.5, 0.5, 0]], "relaxed_in": "r²SCAN", "starting_structure": "a calculated one from the Alexandria database"}, "ground_state": {"method": "r²SCAN", "program": "our DFT code", "energy_above_hull_meV_per_atom": 39, "magnetic_order": "none"}, "notes_on_the_results": {"notes": ["Within 1.5 eV of the Fermi level the density of states, per eV and atom and averaged over about 0.1 eV, is highest (1.74) at −1.35 eV. It stays above half of that from −1.93 to +0.28 eV, which reaches beyond those 1.5 eV. Within 1.5 eV of the Fermi level it is lowest (0.34) at +1.20 eV."]}, "run_times": {"this_property": ["Our DFT code, r²SCAN single point with density of states (16 atoms, 6×6×6 k-mesh, 10×10×10 k-mesh for the density of states): 33 s on 16 vCPUs (AMD EPYC)."]}}